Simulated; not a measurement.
{"formula": "PbS", "space_group": "Fm-3m", "property": "a dopant's or impurity's charge states, levels and formation energy", "of": {"defect": "interstitial Ag"}, "series": ["Guests between the atoms in PbS (Fm-3m)", "Ag between the atoms in different crystals"], "results": {"r²SCAN+rVV10": {"method": {"name": "r²SCAN+rVV10 supercell at one k-point, searched from several starting structures in PBEsol, corrected for its size, and set against HSE06's band edges, with the energies of the states that are stable or nearly so from a larger supercell of 128 atoms at four k-points", "program": "VASP 6.6.1 for the supercells and the alignment of the band edges, and our DFT code for the host's permittivities, gap in HSE06 and competing phases, with our own scripts for the search, the relaxations and the size correction", "known_error": "As it's run here, against 10 measured levels of interstitials (all in Si or Ge), this method was 0.08 eV off on average, or 7% of the gap (18% at worst), where guessing mid-gap is 27% off. Any that it didn't find in the gap (2) count as at its edge. That passed our mark. As it's run here, against 33 measured levels of 4d and 5d metals on a site (21 in Si or Ge), this method was 0.18 eV off on average, or 14% of the gap (35% at worst), and mostly too high, where guessing mid-gap is 26% off. Any that it didn't find in the gap (5) count as at its edge. That passed our mark. For impurities of all sorts it missed our pass mark in Ge, since it lacked over a fifth of the levels and it often mistook the change from one guest to another: 29 levels were 24% of the gap off on average, and mostly too high. The tests of the method as it's run here weren't blind: the calculation, and our rules for which values count, were refined after results on those cases had been seen, though nothing was fitted to them. Formation energies were checked only for 8 interstitial 3d metals in Si, and were 0.43 eV (16%) from measured ones on average, and mostly too low.", "formation_energies": "They are VASP's, all lowered by 0.03 eV, which is our DFT code's difference from it on single points at a charge of +1, each with its own elements. That is because VASP's PAW files here are lighter."}, "values": {"host_band_gap_in_HSE06_eV": 0.8, "stable_charges": [1, 0], "transition_levels": [{"charges": "+1/0", "rests_on": "a hydrogen-like model with r²SCAN's band mass", "above_valence_band_eV": 0.8, "below_conduction_band_eV": 0.0, "kind": "shallow donor"}], "formation_energy_with_fermi_level_at_valence_band_top_eV": {"+1": 0.97, "0": 1.77}, "formation_energy_with_fermi_level_in_mid_gap_eV": 1.37, "growth_for_these_energies": {"favours_the_defect": "most", "chemical_potentials_from_elements_at_0_K_eV": {"Ag": 0.0}, "in_equilibrium_with": ["elemental Ag"]}}, "bader_charges": {"method": "Bader's partition of r²SCAN+rVV10's density in our DFT code, on VASP's structures and spins, in units of e. They are usually much smaller than formal charges.", "by_the_cell's_charge": {"+1": {"guest": 0.32, "nearest_neighbours": [{"element": "Pb", "count": 4, "mean_charge": 1.02, "in_the_perfect_crystal": 1.06}, {"element": "S", "count": 4, "mean_charge": -1.01, "in_the_perfect_crystal": -1.06}]}}}, "second_code": {"method": "Our DFT code repeated the stable states in r²SCAN+rVV10 as single points on VASP's structures and spins, with its own PAW files and its own energies of the elements. It then searched each for a lower electronic state, with the spin free and the atoms held. The structures, the band edges, any change in a larger supercell and any hydrogen-like estimate are taken from the first calculation, so those aren't checked.", "formation_energy_from_the_elements_in_mid_gap": {"VASP_eV": 1.4, "dft_eV": 1.37, "difference_as_percent": -1.9}, "search_by_charge": {"+1": "It found no state more than 0.05 eV lower."}}}, "HSE06": {"method": {"name": "HSE06 supercell at one k-point, with the atoms relaxed from where r²SCAN+rVV10 left them after a search in PBEsol, and corrected for its size, with r²SCAN+rVV10's changes of energy in a larger supercell of 128 atoms at four k-points", "program": "Our DFT code, after the semilocal runs in VASP 6.6.1, with our own scripts for the search, the relaxations and the size correction", "known_error": "As it's run here, against 9 measured levels of interstitials (all in Si or Ge), this method was 0.13 eV off on average, or 12% of the gap (28% at worst), where guessing mid-gap is 26% off. Any that it didn't find in the gap (2) count as at its edge. That missed our pass mark, since it lacked over a fifth of the levels. It gave no value for 1 more. As it's run here, against 33 measured levels of 4d and 5d metals on a site (21 in Si or Ge), this method was 0.12 eV off on average, or 10% of the gap (32% at worst), and mostly too high, where guessing mid-gap is 26% off. Any that it didn't find in the gap (6) count as at its edge. That passed our mark. For impurities of all sorts it missed our pass mark in Ge, since it lacked over a fifth of the levels and it often mistook the change from one guest to another: 30 levels were 24% of the gap off on average, and mostly too high. The tests of the method as it's run here weren't blind: the calculation, and our rules for which values count, were refined after results on those cases had been seen, though nothing was fitted to them."}, "values": {"host_band_gap_eV": 0.8, "stable_charges": [1, 0], "transition_levels": [{"charges": "+1/0", "rests_on": "a hydrogen-like model with r²SCAN's band mass", "above_valence_band_eV": 0.8, "below_conduction_band_eV": 0.0, "kind": "shallow donor"}]}}, "DD-RSH-CAM": {"method": {"name": "DD-RSH-CAM supercell at one k-point, with the atoms relaxed from where r²SCAN+rVV10 left them after a search in PBEsol, and corrected for its size, with r²SCAN+rVV10's changes of energy in a larger supercell of 128 atoms at four k-points", "program": "Our DFT code, after the semilocal runs in VASP 6.6.1, with our own scripts for the search, the relaxations and the size correction", "known_error": "As it's run here, against 9 measured levels of interstitials (all in Si or Ge), this method was 0.23 eV off on average, or 20% of the gap (54% at worst), and mostly too high, where guessing mid-gap is 26% off. Any that it didn't find in the gap (2) count as at its edge. That missed our pass mark, since it lacked over a fifth of the levels. It gave no value for 1 more. As it's run here, against 31 measured levels of 4d and 5d metals on a site (21 in Si or Ge), this method was 0.17 eV off on average, or 13% of the gap (32% at worst), and mostly too high, where guessing mid-gap is 25% off. Any that it didn't find in the gap (6) count as at its edge. That passed our mark. It gave no value for 2 more. For impurities of all sorts it missed our pass mark in Ge, since it lacked over a fifth of the levels and it often mistook the change from one guest to another: 30 levels were 23% of the gap off on average, and mostly too high. The tests of the method as it's run here weren't blind: the calculation, and our rules for which values count, were refined after results on those cases had been seen, though nothing was fitted to them."}, "values": {"host_band_gap_eV": 0.59, "stable_charges": [1, 0], "transition_levels": [{"charges": "+1/0", "rests_on": "a hydrogen-like model with r²SCAN's band mass", "above_valence_band_eV": 0.59, "below_conduction_band_eV": 0.0, "kind": "shallow donor"}]}}}, "agreement": "The functionals r²SCAN+rVV10, HSE06 and DD-RSH-CAM agree that this defect can turn positive (a donor level), and that it is stable at a charge of +1 and 0. A level counts here however deep it is, and needn't dope the crystal. The one level that can be compared is (+1/0): r²SCAN+rVV10, HSE06 and DD-RSH-CAM make it shallow by the same hydrogen-like model, and differ by under 1% of the gap. These results aren't independent: the hybrids start from r²SCAN+rVV10's structures and spins, or from each other's, and try no other charge, and r²SCAN+rVV10 takes HSE06's band edges.", "formation_energy_from_the_elements_in_mid_gap": {"about": "The guest comes from its element at 0 K, and any atom that it replaces returns to its own, so no compound limits their chemical potentials. The Fermi level is in the middle of HSE06's gap, and each method has its own lowest charge there. The elements have r²SCAN's structures and magnetic orders in each method, but for weak moments and moves worth under 0.05 eV, and any change that r²SCAN found in a larger supercell is added in each. Unless it's noted otherwise, the r²SCAN and rev-vdW-DF2 values are VASP's, shifted by our DFT code's difference from it on single points in r²SCAN. The HSE06 value comes from the same code and supercells as its levels, with no dispersion forces. The rev-vdW-DF2 value comes from single points in VASP on r²SCAN's structures and spins, at each charge within 0.5 eV of the lowest in r²SCAN. HSE06's and rev-vdW-DF2's formation energies haven't been checked against measurements.", "r²SCAN+rVV10": {"program": "VASP, shifted towards our DFT code", "charge": 1, "energy_eV": 1.37}, "HSE06": {"program": "our DFT code", "charge": 1, "energy_eV": 1.36, "by_charge_with_fermi_level_at_valence_band_top_eV": {"+1": 0.96}}, "rev-vdW-DF2": {"program": "VASP, shifted towards our DFT code", "charge": 1, "energy_eV": 1.48}, "agreement": {"on_the_sign": "they agree", "spread_eV": 0.12, "spread_as_percent_of_the_mean_size": 9}}, "explaining_quantities": {"about": "These are for the first supercell, and the charges that came out stable, except those whose energy is only an estimate. Each functional relaxes from the last one's structure, and stops once it's predicted to gain under 8 meV more (16 in r²SCAN, after its first step), so distances may be a few hundredths of an Å off its own minimum, or still the last one's. One k-point can split bonds that should be equal, by as much as 6% for a soft centre in a narrow gap, and so a splitting of that size doesn't show a real distortion. A guest's move off its site may be false too. Orbitals are Kohn–Sham ones at the supercell's one k-point, which misses the band edges, and count from that functional's own valence-band top with no correction for the cell's charge, so they aren't transition levels. The nearest atoms needn't all be bonded.", "host_band_edges_on_r²SCAN+rVV10's_structure_with_the_mean_potentials_aligned": {"r²SCAN+rVV10": {"valence_band_top_eV": 0.0, "conduction_band_bottom_eV": 0.6}, "HSE06": {"valence_band_top_eV": -0.15, "conduction_band_bottom_eV": 0.66}}, "host_static_permittivity_in_r²SCAN_principal_values": [217.1, 217.1, 217.1], "r²SCAN+rVV10": {"moments_and_shares": "within VASP's atomic spheres", "by_charge": {"+1": {"nearest_atoms_Å": {"S": [2.6, 2.61, 2.62, 2.63], "Pb": [2.92, 2.92, 2.92, 2.93]}, "largest_move_of_a_host_atom_Å": 0.36, "the_cell's_moment_μB": 0, "highest_filled_orbital": {"eV": -0.34, "percent_on_the_guest": 2}, "lowest_empty_orbital": {"eV": 0.79, "percent_on_the_guest": 6}}}}, "HSE06": {"moments_and_shares": "Hirshfeld's and Voronoi's, in our DFT code", "by_charge": {"+1": {"nearest_atoms_Å": {"S": [2.61, 2.62, 2.63, 2.63], "Pb": [2.92, 2.92, 2.93, 2.93]}, "largest_move_of_a_host_atom_Å": 0.36, "the_cell's_moment_μB": 0, "highest_filled_orbital": {"eV": -0.4, "percent_on_the_guest": 1}, "lowest_empty_orbital": {"eV": 1.03, "percent_on_the_guest": 4}}}}, "DD-RSH-CAM": {"moments_and_shares": "Hirshfeld's and Voronoi's, in our DFT code", "by_charge": {"+1": {"nearest_atoms_Å": {"S": [2.64, 2.64, 2.66, 2.66], "Pb": [2.92, 2.92, 2.93, 2.93]}, "largest_move_of_a_host_atom_Å": 0.36, "the_cell's_moment_μB": 0, "highest_filled_orbital": {"eV": -0.43, "percent_on_the_guest": 1}, "lowest_empty_orbital": {"eV": 0.83, "percent_on_the_guest": 4}}}}}, "structure": {"host": {"relaxed_in": "r²SCAN+rVV10", "relaxed_by": "our DFT code", "cell": {"a": 5.942}, "sites": [["Pb", "4a", 0, 0, 0], ["S", "4b", 0.5, 0.5, 0.5]], "starting_structure": "a measured one from the Crystallography Open Database"}, "defect_in_r²SCAN+rVV10": {"supercell_vectors_Å": [[8.913, 0.0, -8.913], [0.0, 8.913, -8.913], [8.913, 8.913, 0.0]], "the_16_nearest_atoms_from_the_guest_by_charge_Å": {"+1": [["S", -1.51, 1.49, 1.51], ["S", 1.52, 1.49, -1.52], ["S", -1.5, -1.53, -1.51], ["S", 1.51, -1.53, 1.5], ["Pb", 1.7, 1.68, 1.68], ["Pb", -1.69, 1.68, -1.7], ["Pb", -1.68, -1.7, 1.68], ["Pb", 1.69, -1.7, -1.68], ["Pb", -1.49, 4.44, 1.49], ["Pb", 1.5, 4.44, -1.5], ["Pb", -1.5, 1.48, 4.45], ["Pb", -4.45, 1.48, 1.5], ["Pb", 4.45, 1.48, -1.51], ["Pb", 1.51, 1.48, -4.46], ["Pb", 1.5, -1.51, 4.45], ["Pb", -4.45, -1.51, -1.5]]}}}, "notes": {"on all the methods": ["Charges from +3 to −1 were calculated, in a supercell of 54 atoms whose images lie 12.6 Å apart. There, at one mean-value k-point, away from Γ, VASP relaxed 31 defect structures with PBEsol, and then, with r²SCAN+rVV10, the best at each charge that the defect held. A relaxation stops, often at its first step in the second functional, once it is predicted to gain under 4 meV more in the first or 8 meV in the second (16 after its first step), and that gain is counted. One that runs out of steps may have up to 50 meV left. The size correction (after Kumagai and Oba) uses a static permittivity of over 200. Of the structures in PBEsol, 24 began from random places, at a charge of +1. An earlier best structure at each such charge was also relaxed further in PBEsol, towards a tolerance of 0.2 meV. Where PBEsol left other forms near the best there, the lowest few were relaxed in r²SCAN+rVV10 too. That stage found no clearly lower state that is counted.", "Only its likeliest places and some random ones were calculated, so a lower one may have been missed.", "A guest that takes a host atom's site, and leaves that atom between the others, can count as this defect too, but the search often misses such forms. The values aren't compared with those of the two as separate defects, which may cost less.", "Only the nearest neighbours are listed, so longer bonds may be left out.", "Every value leaves out spin–orbit coupling, which in r²SCAN+rVV10 narrows the host's gap by 0.48 eV (82%).", "The host was relaxed with its symmetry kept. On a coarser k-mesh that both codes took, VASP's gap with the supercell's PAW files differs from our DFT code's in HSE06 by +0.011 eV (+1.4%), and in DD-RSH-CAM by +0.051 eV (+8.7%). The conduction-band bottom is set by our DFT code's gap, so depths below it from VASP's cells would change by as much against VASP's own.", "DD-RSH-CAM's share of exact exchange comes from the electronic permittivity in r²SCAN, and wasn't made self-consistent. Fitted to the screening in the random-phase approximation on r²SCAN's bands, its inverse range is 1.22 Å⁻¹.", "Spin–orbit coupling closes the host's gap in r²SCAN, or nearly does, and may invert its bands, so that gap's change may understate how far the edges move.", "The search can still miss a lower structure. In 91 settled defects of a random sample, twelve further random starting structures at each charge that they held lowered the least energy at some Fermi level by over 0.1 eV in 11, in r²SCAN's first supercell. The median of those falls was 0.4 eV (17% of the gap), and the largest 1.9 eV. Counting unstable charges too, 27 of 424 states fell by over 0.1 eV. This record's search had one more round than was tested there, and how often that still misses a structure wasn't measured.", "To scale any error here, 0.1 eV is 12% of this crystal's gap in HSE06. The tests and other runs of ours that the methods' notes cite mostly used earlier builds of the programs."], "on r²SCAN+rVV10": ["Aligned by the mean electrostatic potential, HSE06's valence-band top lies 0.15 eV below r²SCAN+rVV10's, and its conduction-band bottom 0.06 eV above r²SCAN+rVV10's, whose gap is 0.60 eV with the supercell's settings. Unless it is said below, a deep level stays put while those edges move, so its depth changes by that edge's shift.", "With r²SCAN+rVV10, VASP also relaxed the states that are stable or nearly so in a larger supercell, of 128 atoms whose images lie 16.8 Å apart, and corrected them likewise. That changed their energies by −0.07 eV at +1. In that cell they and the perfect crystal were last relaxed with four k-points in place of one, which by itself changed their energies by up to 0.01 eV. The results include those changes, while the structures are the first cell's. Any other charge takes the change of the nearest one that was repeated. Counting from the valence-band top, the first cell alone gave (+1/0) shallow, under 0.01 eV from the conduction-band bottom by a hydrogen-like model.", "The level (+1/0) is shallow: no deeper state of its electron was found by a search that began in PBEsol, and a hydrogen-like model with a calculated band mass of 0.19 free-electron masses binds it by under 0.01 eV.", "At a charge of +1, it has 4 S at 2.62 Å and 4 Pb at 2.92 Å.", "Where Ag has a partly filled d or f shell, its levels are less sure, since r²SCAN misplaces such a shell.", "The chemical potentials rest on energies at 0 K in r²SCAN+rVV10, by our DFT code, of the elements, the host and any competing phases, each relaxed within its symmetry and searched for lower magnetic states in small cells. Those phases were picked from lists of known and predicted crystals by earlier calculations and learned potentials' estimates, so one may have been missed. Unmeasured cells that seem to be only the host with a little of the guest weren't counted."], "on HSE06": ["Our DFT code then relaxed the perfect cell and two of the defect's structures in HSE06, on the same lattice but without dispersion forces. The perfect cell's atoms hardly moved. The valence-band top is the perfect cell's highest level, moved by HSE06's step from its k-point to the true top, and the gap of 0.8 eV is HSE06's by our DFT code.", "At each structure's end our DFT code searched for a lower electronic state, with the net spin free. The atoms were held in that search, so it can miss a state that is lower only once they have moved. For the states that count it found none more than 0.03 eV lower.", "With r²SCAN+rVV10, VASP also relaxed the states that are stable or nearly so in a larger supercell, of 128 atoms whose images lie 16.8 Å apart, and corrected them likewise. That changed their energies by −0.07 eV at +1. In that cell they and the perfect crystal were last relaxed with four k-points in place of one, which by itself changed their energies by up to 0.01 eV. HSE06 wasn't run in that cell, and its energies at those charges are given the same changes. Any other charge takes the change of the nearest one that was repeated.", "As the Fermi level rises through the gap, the defect's charge goes from +1 to 0. (+1/0) is shallow: no deeper state of its electron was found, and a hydrogen-like model with a calculated band mass of 0.19 free-electron masses binds it by under 0.01 eV. No negative state was found to be stable in the gap.", "Counting from the valence-band top, the study from r²SCAN+rVV10's energies, in the same gap, has (+1/0) shallow, under 0.01 eV from the conduction-band bottom by a hydrogen-like model.", "At a charge of +1, it has 4 S at 2.62 Å and 4 Pb at 2.93 Å.", "The defect's own relaxation in HSE06 gained 0.01 eV at +1 and 0.03 eV at 0.", "Where Ag has a partly filled d or f shell, its levels are less sure, since its starting structures and spins come from semilocal functionals, and a hybrid too can misplace such a shell.", "A shallow level's depth isn't the hybrid's own, since the model takes the mass and permittivity that the study in r²SCAN used."], "on DD-RSH-CAM": ["Our DFT code then relaxed the perfect cell and two of the defect's structures in DD-RSH-CAM, on the same lattice but without dispersion forces. The perfect cell's atoms hardly moved. The valence-band top is the perfect cell's highest level, moved by DD-RSH-CAM's step from its k-point to the true top, and the gap of 0.6 eV is DD-RSH-CAM's by our DFT code. DD-RSH-CAM's share of exact exchange falls from 100% at short range to 7% at long range, which is the inverse of the crystal's electronic permittivity, and is half way between at 0.4 Å.", "At each structure's end our DFT code searched for a lower electronic state, with the net spin free. The atoms were held in that search, so it can miss a state that is lower only once they have moved. For the states that count it found none more than 0.03 eV lower.", "With r²SCAN+rVV10, VASP also relaxed the states that are stable or nearly so in a larger supercell, of 128 atoms whose images lie 16.8 Å apart, and corrected them likewise. That changed their energies by −0.07 eV at +1. In that cell they and the perfect crystal were last relaxed with four k-points in place of one, which by itself changed their energies by up to 0.01 eV. DD-RSH-CAM wasn't run in that cell, and its energies at those charges are given the same changes. Any other charge takes the change of the nearest one that was repeated.", "As the Fermi level rises through the gap, the defect's charge goes from +1 to 0. (+1/0) is shallow: no deeper state of its electron was found, and a hydrogen-like model with a calculated band mass of 0.19 free-electron masses binds it by under 0.01 eV. No negative state was found to be stable in the gap.", "Counting from the valence-band top, the study from r²SCAN+rVV10's energies, in HSE06's gap of 0.8 eV, has (+1/0) shallow, under 0.01 eV from the conduction-band bottom by a hydrogen-like model.", "At a charge of +1, it has 4 S at 2.65 Å and 4 Pb at 2.93 Å.", "The defect's own relaxation in DD-RSH-CAM gained 0.02 eV at +1 and 0.04 eV at 0.", "Where Ag has a partly filled d or f shell, its levels are less sure, since its starting structures and spins come from semilocal functionals, and a hybrid too can misplace such a shell.", "A shallow level's depth isn't the hybrid's own, since the model takes the mass and permittivity that the study in r²SCAN used."]}, "run_times": ["HSE06 single point, with a search for lower states, in our DFT code (54 atoms): 217 s on 8 vCPUs (AMD EPYC).", "HSE06 relaxation, with a search for lower states, in our DFT code, 3 runs (54 to 55 atoms): 83 to 474 s each on 8 vCPUs (AMD EPYC, Intel Xeon).", "HSE06 band edges of the host in our DFT code (2 atoms): 6 s on 16 vCPUs (AMD EPYC).", "DD-RSH-CAM single point, with a search for lower states, in our DFT code (54 atoms): 267 s on 8 vCPUs (AMD EPYC).", "DD-RSH-CAM relaxation, with a search for lower states, in our DFT code, 3 runs (54 to 55 atoms): 235 to 1,464 s each on 8 vCPUs (Intel Xeon).", "DD-RSH-CAM band edges of the host in our DFT code (2 atoms): 12 s on 16 vCPUs (Intel Xeon).", "HSE06 single point of a reference in our DFT code (1 atoms): 9 s on 8 vCPUs (AMD EPYC).", "r²SCAN+rVV10 single point, with a search for lower states, in our DFT code, 2 runs (54 to 55 atoms): 37 to 101 s each on 8 vCPUs (AMD EPYC, Intel Xeon).", "r²SCAN+rVV10 single point of a reference in our DFT code (1 atoms): 4 s on 8 vCPUs (AMD EPYC)."]}